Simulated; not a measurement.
{"material": "amorphous Si₇₃Al₂₇ oxide", "family": "silicate glasses and oxynitrides", "design": {"base": "Si", "second": "Al", "second_percent": 27, "third": null, "third_percent": 0, "fourth": null, "fourth_percent": 0, "nitrogen": 0}, "nominal_atomic_percent": {"Al": 9.42, "O": 65.1, "Si": 25.48}, "method": "One cell of this glass, which learned potentials quenched from the melt and DFT then relaxed. One cell's values scatter about the glass's. Springs kept the hot anions from pairing. So fast a quench leaves more disorder than a real glass has, and the composition may really crystallise or unmix. VASP then calculated the cells in r²SCAN+rVV10 at one k-point, without spin. A cell counts as relaxed if no force is over 0.15 eV/Å. A learned potential proposes how the ions follow a strain or a field, and directions in which it slides are pinned. That can leave one cell's modulus a fifth too high. The moduli are Voigt's averages, an upper bound. Neighbours are counted within 1.32 times the cation's usual distance to its three nearest anions, and their means are over the cations. The mean bond length averages each kind of bond's median. The formation energy is from the elements' crystals and molecules, whose runs had their own cutoff and k-meshes, with no correction. The electrons' responses are plain r²SCAN's. The spectrum is of independent electrons on a finer mesh, with the empty bands raised by HSE06's shift. Tauc's line is fitted where α is 30,000 to 200,000 per cm, and no gap is given where it ends well below the cells' lowest transitions. The index is at 633 nm, from ε∞ in a finite field, with that spectrum's dispersion.", "check_against_measurements": {"summary": "Against measurements on dense films and bulk glasses of oxides and oxynitrides, this method's mean error, and its root-mean-square error in a change, were: density 1% low and 5% (45 cases); Young's modulus 18% low and 21% (29 cases); index 1% high and 3% (34 cases); dielectric constant κ 3% low and 37% (76 cases); Tauc gap 13% low and 23% (31 cases, and 1 with no value). Over amorphous materials of all sorts, they were 1% high and 2% for 50 bond lengths, and 1% high and 13% for 53 coordination numbers. No formation energy or thermal conductivity was compared.", "properties": {"density": {"bar": "met", "least_change_taken_as_resolved": "12%"}, "Young's modulus": {"bar": "missed, with an error in a change of 21% (23% among films), against a bar of 11% and 64% for predicting no change", "least_change_taken_as_resolved": "26%"}, "refractive index": {"bar": "missed, with an error in a change of 4.1% among films, against a bar of 3.5% and 19% for predicting no change", "least_change_taken_as_resolved": "7%"}, "dielectric constant κ": {"bar": "missed, with an error in a change of 37% (45% among films), against a bar of 15% and 90% for predicting no change", "least_change_taken_as_resolved": "45%"}, "Tauc gap": {"bar": "missed, with an error in a change of 23%, against a bar of 9% and 39% for predicting no change", "least_change_taken_as_resolved": "26%"}, "mean bond length": {"bar": "missed, with an error in a change of 2.7% among films, against a bar of 2% and 22% for predicting no change", "least_change_taken_as_resolved": "4%"}, "mean coordination number": {"bar": "missed, with an error in a change of 13% (15% among films), against a bar of 10% and 69% for predicting no change", "least_change_taken_as_resolved": "17%"}}}, "atoms_in_the_cell": {"Al": 10, "O": 65, "Si": 25}, "density_g_per_cm3": 2.297, "youngs_modulus_gpa": 68.323, "mean_coordination": 4.086, "mean_bond_length_angstrom": 1.67, "formation_energy_ev_per_atom": -3.01, "bulk_modulus_gpa": 47.332, "shear_modulus_gpa": 27.125, "failures": [], "structure_from_the_learned_potential": {"cubic_cell_side_angstrom": 11.317, "positions_angstrom": {"Al": [[6.131, 6.205, 7.522], [6.563, 1.154, 9.495], [0.423, 5.335, 0.636], [9.97, 4.379, 10.036], [4.965, 5.101, 2.118], [10.619, 1.224, 5.222], [6.439, 6.02, 0.323], [3.369, 2.262, 7.511], [8.78, 5.351, 7.726], [0.261, 3.625, 3.453]], "O": [[2.992, 1.386, 3.407], [9.691, 0.862, 3.457], [3.147, 2.502, 5.823], [1.984, 9.368, 0.274], [2.083, 3.848, 3.869], [1.098, 6.847, 0.296], [9.668, 3.82, 8.286], [4.635, 9.166, 0.598], [3.65, 10.592, 9.949], [7.529, 2.147, 8.07], [0.754, 5.093, 2.358], [4.113, 9.443, 7.551], [9.901, 1.487, 9.225], [10.032, 5.041, 0.58], [3.103, 3.48, 10.738], [8.755, 3.008, 2.06], [2.982, 8.811, 5.161], [9.006, 8.583, 9.705], [7.55, 5.224, 1.362], [9.345, 5.975, 9.36], [9.795, 9.471, 3.487], [5.834, 5.931, 5.852], [4.398, 2.509, 1.482], [3.336, 0.578, 7.729], [3.378, 0.092, 1.146], [9.839, 1.048, 0.681], [7.495, 10.732, 4.353], [0.874, 8.468, 3.48], [11.132, 10.982, 5.603], [5.398, 0.437, 2.825], [5.861, 9.134, 2.915], [0.533, 4.246, 10.403], [0.353, 8.431, 9.686], [9.498, 5.78, 6.266], [0.691, 2.134, 4.66], [2.739, 7.263, 7.256], [10.343, 9.865, 7.882], [2.908, 7.733, 9.863], [5.545, 2.231, 10.421], [3.284, 5.288, 1.952], [5.291, 4.61, 0.37], [5.466, 4.532, 3.62], [8.571, 3.531, 10.752], [10.359, 10.585, 10.421], [2.005, 2.898, 8.426], [7.075, 4.663, 7.903], [10.263, 4.241, 4.308], [7.846, 0.436, 10.375], [6.689, 3.405, 5.703], [5.771, 11.259, 8.593], [7.872, 5.333, 4.261], [7.659, 7.044, 7.919], [2.288, 6.428, 4.19], [10.026, 6.848, 3.87], [3.409, 8.201, 2.673], [7.852, 10.753, 2.034], [0.01, 2.521, 2.159], [4.842, 6.403, 8.615], [1.492, 9.603, 7.14], [5.465, 6.838, 1.617], [4.999, 2.939, 7.782], [7.072, 7.02, 10.469], [2.41, 5.38, 9.019], [9.652, 1.862, 6.491], [10.863, 8.439, 5.739]], "Si": [[8.649, 4.171, 0.925], [2.378, 8.032, 3.898], [8.245, 7.233, 9.432], [9.25, 2.258, 7.972], [2.215, 5.282, 3.084], [6.465, 3.246, 7.3], [1.562, 8.071, 10.705], [6.504, 10.609, 3.011], [2.016, 3.945, 9.605], [4.245, 10.82, 8.443], [3.272, 6.686, 8.677], [9.42, 5.552, 4.691], [2.846, 8.806, 6.784], [10.388, 9.356, 9.409], [3.402, 10.141, 0.127], [9.414, 0.571, 10.512], [4.839, 8.329, 1.953], [2.333, 2.33, 4.528], [9.897, 1.859, 2.031], [6.452, 4.822, 4.849], [4.591, 3.142, 11.289], [11.3, 9.749, 6.594], [8.821, 10.716, 3.363], [4.042, 1.098, 2.206], [10.708, 8.281, 4.142]]}}, "structure_relaxed_by_dft": {"cubic_cell_side_angstrom": 11.329, "positions_angstrom": {"Al": [[6.141, 6.22, 7.523], [6.569, 1.165, 9.493], [0.418, 5.346, 0.641], [9.98, 4.388, 10.054], [4.976, 5.101, 2.118], [10.618, 1.239, 5.218], [6.447, 6.035, 0.33], [3.366, 2.271, 7.525], [8.783, 5.359, 7.744], [0.27, 3.621, 3.448]], "O": [[3.009, 1.396, 3.407], [9.706, 0.865, 3.455], [3.137, 2.506, 5.837], [2.0, 9.38, 0.284], [2.086, 3.845, 3.871], [1.095, 6.854, 0.295], [9.664, 3.826, 8.306], [4.65, 9.168, 0.607], [3.674, 10.595, 9.965], [7.53, 2.156, 8.08], [0.761, 5.089, 2.356], [4.105, 9.465, 7.555], [9.901, 1.483, 9.229], [10.043, 5.041, 0.584], [3.106, 3.486, 10.762], [8.762, 3.013, 2.071], [2.979, 8.811, 5.171], [9.033, 8.582, 9.721], [7.555, 5.232, 1.365], [9.349, 5.978, 9.377], [9.812, 9.477, 3.488], [5.864, 5.931, 5.852], [4.425, 2.514, 1.482], [3.33, 0.591, 7.763], [3.402, 0.094, 1.148], [9.829, 1.056, 0.678], [7.518, 10.753, 4.366], [0.878, 8.462, 3.482], [11.105, 11.005, 5.612], [5.415, 0.436, 2.833], [5.876, 9.142, 2.931], [0.534, 4.256, 10.42], [0.367, 8.457, 9.7], [9.496, 5.767, 6.274], [0.692, 2.124, 4.649], [2.711, 7.284, 7.279], [10.347, 9.874, 7.895], [2.916, 7.74, 9.883], [5.546, 2.24, 10.415], [3.294, 5.282, 1.952], [5.3, 4.623, 0.363], [5.475, 4.526, 3.621], [8.58, 3.536, 10.768], [10.364, 10.602, 10.433], [2.009, 2.908, 8.443], [7.074, 4.671, 7.912], [10.294, 4.241, 4.315], [7.842, 0.436, 10.379], [6.706, 3.405, 5.711], [5.777, 11.288, 8.577], [7.895, 5.315, 4.25], [7.672, 7.046, 7.93], [2.297, 6.423, 4.193], [10.039, 6.851, 3.884], [3.422, 8.207, 2.684], [7.867, 10.752, 2.036], [0.006, 2.528, 2.147], [4.839, 6.417, 8.601], [1.486, 9.639, 7.134], [5.47, 6.84, 1.627], [4.994, 2.953, 7.783], [7.072, 7.027, 10.478], [2.419, 5.386, 9.042], [9.658, 1.884, 6.492], [10.879, 8.454, 5.744]], "Si": [[8.656, 4.177, 0.932], [2.384, 8.03, 3.903], [8.253, 7.243, 9.448], [9.254, 2.265, 7.98], [2.224, 5.278, 3.083], [6.467, 3.252, 7.306], [1.569, 8.086, 10.726], [6.522, 10.62, 3.026], [2.02, 3.952, 9.628], [4.249, 10.837, 8.455], [3.268, 6.698, 8.689], [9.437, 5.547, 4.695], [2.835, 8.825, 6.794], [10.407, 9.371, 9.423], [3.422, 10.151, 0.134], [9.412, 0.571, 10.522], [4.854, 8.336, 1.966], [2.336, 2.329, 4.532], [9.905, 1.862, 2.029], [6.471, 4.818, 4.844], [4.602, 3.151, 11.301], [11.3, 9.773, 6.6], [8.84, 10.727, 3.368], [4.062, 1.103, 2.21], [10.723, 8.286, 4.145]]}}, "run_times": ["melt and quench on the learned potential PET-MAD-S 1.6 (with VASP's single points, to correct its pressure) (103 atoms): 8,175 s on 4 vCPUs (AMD EPYC).", "r²SCAN+rVV10 relaxation in VASP, 6 runs (98 to 103 atoms): 189 to 443 s each on 16 vCPUs (AMD EPYC, Intel Xeon).", "r²SCAN response to a field in VASP, 4 runs (98 to 103 atoms): 607 to 1,367 s each on 16 vCPUs (AMD EPYC, Intel Xeon).", "r²SCAN+rVV10 force constants in VASP, 4 runs (98 to 103 atoms): 367 to 532 s each on 16 vCPUs (AMD EPYC, Intel Xeon).", "r²SCAN+rVV10 elastic constants in VASP, 6 runs (98 to 103 atoms): 627 to 1,026 s each on 16 vCPUs (AMD EPYC, Intel Xeon).", "HSE06 levels in VASP, 4 runs (98 to 103 atoms): 103 to 139 s each on 16 vCPUs (AMD EPYC, Intel Xeon).", "r²SCAN optical spectrum in VASP, 4 runs (98 to 103 atoms): 355 to 432 s each on 16 vCPUs (Intel Xeon).", "melt and quench on the learned potential PET-MAD-S 1.6, 5 runs (98 to 103 atoms): 3,078 to 7,150 s each on 4 vCPUs (AMD EPYC, Intel Xeon).", "r²SCAN response to a field in VASP (again, by damped steps, as the Born charges had missed their sum rule), 3 runs (98 to 103 atoms): 985 to 2,773 s each on 16 vCPUs (AMD EPYC, Intel Xeon)."]}